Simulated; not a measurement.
{"formula": "Ag4S2F", "space_group": "Cmcm", "property": "Bader charges", "method": {"name": "r²SCAN, with Bader's analysis of the density", "program": "our DFT code", "known_error": "In our tests on over 100 crystals, our DFT code's and VASP's mean charges of an element differed by 0.01 e in the median, and by about 0.3 e at most, in perchlorates, where our DFT code's match a calculation with all the electrons."}, "notes": ["A Bader charge is not an oxidation state: in a salt it's usually smaller, and in an alloy it also counts how the atoms share the space.", "Our own script averages the atoms' charges, and gives any maximum of the density on a bond between two like atoms of a non-metal or metalloid to those atoms.", "Electrons between the atoms, as in an electride, count as an atom's unless the density has a maximum there."], "caution": "The crystal's structure or ground state is in some doubt; see the notes after the results.", "structure": {"cell": {"a": 3.611, "b": 8.637, "c": 15.964}, "sites": [["Ag", "4a", 0, 0, 0], ["Ag", "4c", 0, 0.4082, 0.25], ["Ag", "8f", 0, 0.3132, 0.6365], ["S", "8f", 0, 0.3947, 0.0948], ["F", "4c", 0, 0.1176, 0.25]], "relaxed_in": "r²SCAN", "starting_structure": "a calculated one from the Alexandria database"}, "values": {"mean_charges_e": {"Ag": 0.53, "S": -0.66, "F": -0.78}, "mean_basin_volumes_Å3": {"Ag": 18.0, "S": 20.3, "F": 12.1}}, "ground_state": {"method": "r²SCAN", "program": "our DFT code", "energy_above_hull_meV_per_atom": 29, "magnetic_order": "none"}, "notes_on_the_results": {"notes": ["The remaining notes are on the crystal's structure and ground state.", "The crystal's relaxation moved far from the starting structure."]}, "run_times": {"this_property": ["Our DFT code, r²SCAN single point with Bader charges (14 atoms, 480 k-points): 24 s on 16 vCPUs (Intel Xeon)."]}}